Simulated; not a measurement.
{"formula": "Sr2Ir3Al9", "space_group": "C2/c", "property": "relaxed structure and formation energy", "method": {"name": "r²SCAN", "program": "dft", "known_error": "On alloys and other crystals with few anions or none in our tests, it missed measured formation enthalpies by 0.05 eV per atom and volumes by 1.5% on average. Its competing phases and elements may have used any of our builds. Put on one zero, their energies agreed within 0.13 meV per atom in nine of ten, but about one magnetic run in fifty ended in another state."}, "notes": ["A learned potential took the relaxation's first steps, and DFT finished it. No distortion of lower symmetry was looked for, except any that an order of spins or orbitals brings, so the crystal may be unstable against one.", "The values with spin–orbit coupling rest on a further run, with no atom moved. All the others leave it out.", "The hull is built from a list of measured and predicted phases of these elements, in the same method. Most of those were relaxed by a learned potential and then loosely by DFT, which in a few left the potential's cell as it was.", "In our tests the cohesive energies of 22 transition metals missed by 0.4 eV per atom on average, and a compound carries its elements' errors in proportion.", "The states at the Fermi level are averaged over about 0.1 eV.", "A label such as Ir1 counts that element's sites, in the structure's order.", "The formation energy is relative to fcc Sr (ferromagnetic in r²SCAN, unlike the real metal; the moments lower that metal by about 8 meV per Sr atom), fcc Ir and fcc Al."], "values": {"formation_energy_eV_per_atom": -0.728, "energy_above_hull_meV_per_atom": 9, "cohesive_energy_eV_per_atom": 4.82, "band_gap_eV": 0.0, "states_at_fermi_level_per_eV_per_atom": 0.35, "unenhanced_sommerfeld_coefficient_mJ_per_K2_per_mol_of_atoms": 0.82, "density_g_per_cm3": 6.68, "volume_Å3_per_atom": 17.65, "magnetic_order": "none", "formation_energy_with_spin_orbit_eV_per_atom": -0.723, "band_gap_with_spin_orbit_eV": 0.0, "states_at_fermi_level_with_spin_orbit_per_eV_per_atom": 0.35, "dimensions_of_bonding": 3, "is_polar": false, "nearest_neighbours_Å": {"Ir–Al": 2.58, "Sr–Al": 3.09}, "neighbours": {"Sr": "11 Al at 3.09 to 3.25 Å and 6 Ir at 3.49 to 3.55 Å", "Ir1": "8 Al (2 at 2.58, 4 at 2.60 and 2 at 2.68 Å)", "Ir2": "8 Al at 2.59 to 2.67 Å and 4 Sr at 3.49 to 3.55 Å", "Al1 and Al4": "2 Ir at 2.66 to 2.68 Å, 6 Al at 2.69 to 2.99 Å and 2 Sr at 3.12 to 3.15 Å", "Al2 and Al5": "3 Ir at 2.58 to 2.62 Å, 5 Al at 2.72 to 2.90 Å and 3 Sr at 3.09 to 3.17 Å", "Al3": "3 Ir at 2.60 Å, 5 Al at 2.64 to 2.99 Å and 2 Sr at 3.23 and 3.25 Å"}, "lowest_mixture_of_other_formulas": [{"formula": "SrIrAl4", "space_group": "Pmma", "share_of_atoms": 0.643, "formation_energy_eV_per_atom": -0.621, "structure_is_by_analogy": true}, {"formula": "IrAl2", "space_group": "Cmcm", "share_of_atoms": 0.214, "formation_energy_eV_per_atom": -0.881, "structure_is_by_analogy": true}, {"formula": "SrIrAl2", "space_group": "Cmcm", "share_of_atoms": 0.143, "formation_energy_eV_per_atom": -0.721, "structure_is_by_analogy": true}], "energy_above_that_mixture_meV_per_atom": -37}, "structure": {"cell": {"a": 13.212, "b": 7.572, "c": 10.829, "beta": 114.17}, "sites": [["Sr", "8f", 0.1687, 0.084, 0.249], ["Ir", "4c", 0.25, 0.25, 0], ["Ir", "8f", 0.0853, 0.2443, 0.5005], ["Al", "4e", 0, 0.3761, 0.25], ["Al", "8f", 0.0616, 0.0882, 0.9339], ["Al", "8f", 0.0963, 0.4174, 0.0449], ["Al", "8f", 0.101, 0.3157, 0.7481], ["Al", "8f", 0.2258, 0.4193, 0.4378]], "relaxed_in": "r²SCAN", "before_relaxation": {"source": "a calculated one from the Alexandria database", "space_group": "C2/c", "cell": {"a": 13.293, "b": 7.606, "c": 10.859, "beta": 114.19}, "sites": [["Sr", "8f", 0.1689, 0.0837, 0.2488], ["Ir", "4c", 0.25, 0.25, 0], ["Ir", "8f", 0.0852, 0.2443, 0.5006], ["Al", "4e", 0, 0.3747, 0.25], ["Al", "8f", 0.0607, 0.0874, 0.9312], ["Al", "8f", 0.0971, 0.4171, 0.0468], ["Al", "8f", 0.1013, 0.316, 0.7482], ["Al", "8f", 0.2255, 0.4186, 0.4362]]}}, "notes_on_the_results": {"notes": ["The crystal lies 9 meV per atom above another structure of this formula, one built by analogy with a form of Ca₂Ir₃Al₉, in space group Cmcm. That structure has a formation energy of −0.737 eV per atom and 17.7 Å³ per atom, and is listed with 28 atoms in its primitive cell. On its own mesh of k-points, that structure's gap is zero in r²SCAN.", "No lower state came from starting with parallel or opposed spins."]}, "run_times": {"relaxation_and_ground_state": ["The learned potential PET-MAD, first guess at the structure, which DFT may not use (28 atoms): 16 s on 4 vCPUs (Intel Xeon).", "r²SCAN single point, 10 runs: from 7 s (28 atoms, 72 k-points, light settings) to 37 s (28 atoms, 72 k-points, spin-polarised, light settings) on 16 vCPUs, summing to 3.5 min.", "r²SCAN relaxation (28 atoms, 100 k-points, 5 steps): 18 s on 16 vCPUs (AMD EPYC).", "r²SCAN single point with band energies (28 atoms, 98 k-points, bands at 158 k-points): 36 s on 16 vCPUs (AMD EPYC).", "r²SCAN single point with density of states (28 atoms, 48 k-points, 384-point k-mesh for the density of states): 18 s on 16 vCPUs (AMD EPYC).", "r²SCAN+SOC single point with density of states (28 atoms, 48 k-points, 384-point k-mesh for the density of states): 77 s on 16 vCPUs (AMD EPYC).", "Together these used 98 vCPU-minutes."]}}